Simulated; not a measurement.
{"formula": "Rb3HIBr", "space_group": "C2/m", "property": "relaxed structure and formation energy", "method": {"name": "r²SCAN+rVV10", "program": "dft"}, "notes": ["A learned potential took the relaxation's first steps, and DFT finished it. No distortion of lower symmetry was looked for, except any that an order of spins or orbitals brings, so the crystal may be unstable against one.", "The values with spin–orbit coupling rest on a further run, with no atom moved. All the others leave it out.", "The hull is built from a list of measured and predicted phases of these elements, in the same method. Most of those were relaxed by a learned potential and then loosely by DFT, which in a few left the potential's cell as it was.", "A label such as Rb1 counts that element's sites, in the structure's order.", "The formation energy is relative to bcc Rb, H₂ molecules, solid I₂ and solid Br₂.", "Our list of phases has no other structure of this formula, so none was compared.", "The gap in r²SCAN+rVV10 is typically 20 to 30% too narrow, by our tests."], "structure": {"cell": {"a": 18.903, "b": 5.531, "c": 9.243, "beta": 104.15}, "sites": [["Rb", "4i", 0.0013, 0, 0.2683], ["Rb", "4i", 0.3427, 0, 0.6587], ["Rb", "4i", 0.3499, 0, 0.1906], ["H", "4i", 0.4965, 0, 0.7279], ["I", "4i", 0.1518, 0, 0.075], ["Br", "4i", 0.1537, 0, 0.5758]], "relaxed_in": "r²SCAN+rVV10", "before_relaxation": {"source": "a calculated one from the Alexandria database", "space_group": "C2/m", "cell": {"a": 19.269, "b": 5.605, "c": 9.6, "beta": 104.33}, "sites": [["Rb", "4i", 0.0012, 0, 0.2665], ["Rb", "4i", 0.3438, 0, 0.6608], ["Rb", "4i", 0.3491, 0, 0.1889], ["H", "4i", 0.4977, 0, 0.7301], ["I", "4i", 0.151, 0, 0.0747], ["Br", "4i", 0.1532, 0, 0.5746]]}}, "values": {"formation_energy_eV_per_atom": -1.273, "energy_above_hull_meV_per_atom": 51, "cohesive_energy_eV_per_atom": 2.57, "band_gap_eV": 2.91, "gap_is_direct": false, "least_direct_gap_eV": 3.2, "density_g_per_cm3": 3.29, "volume_Å3_per_atom": 39.04, "magnetic_order": "none", "formation_energy_with_spin_orbit_eV_per_atom": -1.268, "band_gap_with_spin_orbit_eV": 2.92, "least_direct_gap_with_spin_orbit_eV": 3.2, "dimensions_of_bonding": 3, "is_polar": false, "nearest_neighbours_Å": {"Rb–H": 2.77, "Rb–Br": 3.47, "Rb–I": 3.63}, "neighbours": {"Rb1": "2 H at 2.77 Å (178° apart), 2 Br at 3.52 and 3.57 Å and 2 I at 3.71 and 3.74 Å [RbH₂Br₂I₂ octahedron, angles 79 to 105°]", "Rb2": "1 H at 2.82 Å, 3 Br (1 at 3.47 and 2 at 3.52 Å) and 2 I at 3.69 Å [RbHBr₃I₂ octahedron, angles 80 to 103°]", "Rb3": "1 H at 2.82 Å, 2 Br at 3.52 Å and 3 I (1 at 3.63 and 2 at 3.69 Å) [RbHBr₂I₃ octahedron, angles 80 to 104°]", "H": "4 Rb (2 at 2.77 and 2 at 2.82 Å)", "I": "7 Rb at 3.63 to 3.74 Å", "Br": "7 Rb (1 at 3.47, 5 at 3.52 and 1 at 3.57 Å)"}, "shortest_distances_of_other_pairs_Å": {"Rb–Rb": 3.92}, "lowest_mixture_of_other_formulas": [{"formula": "RbBr", "space_group": "Pm-3m", "share_of_atoms": 0.333, "formation_energy_eV_per_atom": -1.985, "structure_is_from": "the Materials Project"}, {"formula": "RbH", "space_group": "Fm-3m", "share_of_atoms": 0.333, "formation_energy_eV_per_atom": -0.279, "structure_is_from": "the Materials Project"}, {"formula": "RbI", "space_group": "Fm-3m", "share_of_atoms": 0.333, "formation_energy_eV_per_atom": -1.71, "structure_is_from": "the Materials Project"}], "energy_above_that_mixture_meV_per_atom": 51}, "notes_on_the_results": {"notes": ["The RbBr in the mixture lies 3 meV per atom below its usual form, which is in space group Fm-3m (COD 9009737).", "No moments survive from a start with parallel spins.", "The band gap is indirect, from the zone-boundary point k = (0.5, 0.5, 0) to a point near k = (0.44, 0, 0). The least direct gap lies at the zone-boundary point k = (0.5, 0.5, 0). Here k is in the reciprocal axes of the conventional cell."], "on_the_method": {"known_error": "On compounds with a large volume per atom in our tests, it missed measured formation enthalpies by 0.06 eV per atom and volumes by 1.7% on average. Its competing phases and elements may have used any of our builds. Put on one zero, their energies agreed within 0.13 meV per atom in nine of ten, but about one magnetic run in fifty ended in another state."}}, "run_times": {"relaxation_and_ground_state": ["The learned potential PET-MAD, first guess at the structure, which DFT may not use (12 atoms): 15 s on 4 vCPUs (AMD EPYC).", "r²SCAN+rVV10 single point, 2 runs (12 atoms, 16 k-points): 12 s and 17 s (spin-polarised) on 4 vCPUs (Intel Xeon).", "r²SCAN+rVV10 relaxation, 2 runs (12 atoms): 10 s (96 k-points, 2 steps) and 14 s (16 k-points, 7 steps) on 16 vCPUs (Intel Xeon).", "r²SCAN+rVV10 single point with band energies, 3 runs (12 atoms, 25 k-points): from 5 s (bands at 26 k-points) to 9 s (bands at 75 k-points) on 16 vCPUs, summing to 22 s.", "r²SCAN+rVV10+SOC single point with band energies (12 atoms, 16 k-points, bands at 11 k-points): 13 s on 16 vCPUs (Intel Xeon).", "Together these used 19 vCPU-minutes."]}}